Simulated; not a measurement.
{"property": "capture of carriers at a defect's level", "host": "polar orthorhombic HfO₂", "formula": "HfO2", "space_group": "Pca2_1", "defect": "Ta on a site of Hf", "symbol": "Ta_Hf", "level": "(0/-1)", "series": ["Capture at the levels of Ta_Hf in polar orthorhombic HfO₂", "Capture at the (0/-1) level of Ta_Hf in polar orthorhombic HfO₂, alone and with a neighbouring defect", "Capture at the (0/-1) level of defects on a site of Hf in polar orthorhombic HfO₂", "Capture at the (0/-1) level of Ta on a cation's site, in several hosts"], "method": "Every value is calculated by DFT, and not measured, in our plane-wave PAW DFT code. Each is under its method's name: the screened hybrid HSE06; DD-r²SCAN, which is r²SCAN with a share of 1/ε∞ = 0.212 of unscreened exact exchange; the middle-range hybrid HISS; or plain r²SCAN, whose gap is too narrow. The cell has 144 sites, on r²SCAN's lattice, with one mean-value k-point and smooth cutoffs centred on 510 eV (HSE06 and HISS) and 540 eV (DD-r²SCAN and r²SCAN). Each charge's start came from a search of many sites, shapes and spins in r²SCAN and HSE06, on an earlier build. HSE06 relaxed those starts. To find two states that a downhill path joins, one charge's structure is then given the other charge and relaxed. Each method relaxed both states at those spins, and followed each along the line through the minima, with closed shells kept unpolarised. Lower electronic states were searched for at both minima's structures, and not at the other points. The points take a looser SCF tolerance than the default, which moved a test's energy by under 0.2 meV. Where the carrier leaves its orbital on the defect, the difference of the two curves is extended as a straight line. Levels have Kumagai and Oba's correction (Phys. Rev. B 89, 195205), and count from that method's own band edges. The ions beyond the cell are added, as a second vibration that a point charge displaces, to the relaxation energies, Huang–Rhys factors, light, barriers and cross-sections. Cross-sections follow Alkauskas, Yan and Van de Walle (Phys. Rev. B 90, 075202), on each method's anharmonic curves. All take HSE06's electron–phonon coupling with the bands within 26 meV of the edge, uncorrected for the cell's charge, and a point charge's Sommerfeld factor at HSE06's harmonic mean mass. That analysis is by our own code. There is no spin–orbit coupling, dispersion term, vibrational entropy or narrowing of the gap by vibrations.", "lab_check": {"result": "This kind missed most of the marks that were set before it was compared with measurements. Only its levels passed. The figures are HSE06's, mostly for Si, Ge and GaN, and no gate oxide or silicon nitride was checked.", "levels": "Passed in HSE06 and DD-r²SCAN, and missed in the other two. 55 of 57 were found, and missed by 0.13 eV on average (10% of the gap), and by up to 0.67. DD-r²SCAN's missed by 0.13, HISS's by 0.18 and r²SCAN's by 0.28. Differences within a host missed by 0.14 eV, which is 90% of their mean size, though those over 0.2 eV had the right sign in 93% of pairs. The only three in oxides (Ga₂O₃ and ZnO) were all about 0.4 eV too shallow (34 to 71% of their depth). HSE06's gaps of GaN and AlN are 8% too narrow, and the other hybrids' 5 to 16% too wide. Oxides' gaps may be further off.", "relaxation_energies": "Missed. 20 were too large by 0.17 eV on average (53% of the measured mean), as an offset and not a factor, and the other hybrids' were larger still. In GaN about 0.07 eV of that comes from how the measured ones are defined. Changes within a host were good to 28%, and those over 0.1 eV had the right sign in 96% of pairs. Ten phonon energies were 37% too low, largely as they leave out the ions beyond the cell.", "light": "Missed. All 16 energies were too low, by 0.45 eV on average (17%; DD-r²SCAN's missed by 12% and HISS's by 11%) and by up to 1.3 in ZnO, though changes over 0.2 eV within a host all had the right sign. Ten widths in GaN were within 11% on average, but their order was unreliable.", "cross_sections": "Missed badly. 30 of 44 got a value. The 16 that release under three times their relaxation energy were off by a median factor of 10, and by up to 10⁵. The other 14 were off by a median factor of about 6,000, and by up to 10¹⁰ or more, nearly all too low, as were all 7 at attractive centres.", "barriers": "Missed. The cross-sections' own had a value for only 11, which missed by 0.02 eV on average, or as much as their size. Of the 16 classical barriers on the curves, 8 were under 0.1 eV, and the rest were 0.12 to 2.3 eV. So a high barrier or a small cross-section here doesn't show that the real capture is slow."}, "known_error": "A random sample, of 69 levels of 25 defects, was repeated in HSE06 in a cell about twice as large, at one k-point. In gaps over 2 eV the levels moved by 0.3% of the gap on average, the relaxation energies by 1.5% of their mean and the barriers by 5% of theirs. In narrower gaps those were 1.3%, 7% and 27%, the last mostly in a few cases. Cross-sections typically moved under twofold, but at worst by over 10⁵ (in Ge). By the later, fuller set of those repeats, about one in nine distances between the minima, and one in seven Huang–Rhys factors, moved by 10% or more. Searching 26 crossings in all coordinates changed their barriers by about 20% of their mean, and lowered 5 by over 0.1 eV. In a small cell, VASP's HSE06 repeated 172 sums of the two relaxation energies to 0.3% of their mean in the wider gaps, and to 0.5% in the narrower. In one more it ended in another electronic state, and was 55% higher. A barrier that rests on an extended curve is rough. Searching 61 defects again, with three times the random moves, found a lower state at 7 of their 183 stable charges (4%).", "definitions": "Q is the mass-weighted distance along the straight line from the higher charge's minimum (x = 0) to the lower's (x = 1). A charge's relaxation energy is its energy at the other's structure above its own minimum. Its phonon energy is from the cell's curvature along Q about that minimum, and its Huang–Rhys factor counts the phonons in its relaxation. A barrier on the curves is the least classical energy at which the two states meet, with the carrier at its band's edge. Tunnelling or a crossing off the line can make a real activation energy far lower, and a repulsive centre's field adds to it. Marcus's is (released − λ)²/4λ, for the mean relaxation energy λ, where the two are within twofold. A capture is inverted if it releases more than the final charge's relaxation energy. Light's energies are vertical ones, between the level and that band's edge. They're given where they lie in the gap and both charges keep the carrier on the defect, and don't show that it glows. A width is at half height, for a Gaussian. It takes one vibration along the line for all those in the cell, and so is narrower than they would give wherever soft and stiff ones both take part. A cross-section is for direct capture by many phonons alone, into one final structure, and is the coefficient over √(3kT/m), with the density-of-states mass. It leaves out capture through excited or hydrogen-like states, other vibrations, Auger capture and light, so a real one can be far larger. The carrier is taken to be in its band, though many oxides trap holes by themselves. A host's atom between the sites, with an empty site beside it, has sometimes just swung aside by about 1 Å, with its bonds whole. A small v is a vacancy.", "band_gap_eV": {"HSE06": 6.09, "DD-r²SCAN": 6.88, "HISS": 6.97, "r²SCAN": 4.94}, "level_above_valence_band_eV": {"HSE06": 5.17, "DD-r²SCAN": 5.51, "HISS": 5.82, "r²SCAN": 4.31}, "distance_between_the_minima_u½Å": {"HSE06": 1.5, "DD-r²SCAN": 1.48, "HISS": 1.43, "r²SCAN": 1.46}, "longest_move_of_an_atom_Å": {"HSE06": 0.13, "DD-r²SCAN": 0.13, "HISS": 0.13, "r²SCAN": 0.12}, "part_of_each_relaxation_energy_from_ions_beyond_the_cell_eV": 0.29, "states": [{"charge": 0, "net_spin_μB": 1, "structure_in_HSE06": "One Ta lies on a 7-fold site of Hf, with 7 O at 2.02 to 2.25 Å.", "relaxation_energy_eV": {"HSE06": 0.88, "DD-r²SCAN": 0.94, "HISS": 0.97, "r²SCAN": 0.79}, "phonon_energy_meV": {"HSE06": 47, "DD-r²SCAN": 50, "HISS": 53, "r²SCAN": 44}, "Huang_Rhys_factor": {"HSE06": 16.0, "DD-r²SCAN": 16.0, "HISS": 16.0, "r²SCAN": 15.0}}, {"charge": -1, "net_spin_μB": 2, "structure_in_HSE06": "One Ta lies on a 7-fold site of Hf, with 7 O at 2.11 to 2.30 Å.", "relaxation_energy_eV": {"HSE06": 0.8, "DD-r²SCAN": 0.87, "HISS": 0.92, "r²SCAN": 0.67}, "phonon_energy_meV": {"HSE06": 44, "DD-r²SCAN": 48, "HISS": 51, "r²SCAN": 41}, "Huang_Rhys_factor": {"HSE06": 15.0, "DD-r²SCAN": 16.0, "HISS": 16.0, "r²SCAN": 13.0}}], "electron_capture": {"reaction": "Ta_Hf(0) + e⁻ → Ta_Hf(-1)", "centre": "neutral", "energy_released_eV": {"HSE06": 0.92, "DD-r²SCAN": 1.37, "HISS": 1.15, "r²SCAN": 0.63}, "barrier_rests_on_an_extended_curve_in": "HSE06", "barrier_on_the_curves_eV": {"HSE06": 0.01, "DD-r²SCAN": 0.09, "HISS": 0.02, "r²SCAN": 0.0}, "Marcus's_barrier_eV": {"HSE06": 0.0, "DD-r²SCAN": 0.06, "HISS": 0.01, "r²SCAN": 0.0}, "emitted_light_eV": {"HSE06": 0.13, "DD-r²SCAN": 0.5, "HISS": 0.23}, "absorbed_light_that_frees_the_carrier_eV": {"HSE06": 1.81, "DD-r²SCAN": 2.31, "HISS": 2.12, "r²SCAN": 1.41}, "direct_multiphonon_cross_section_at_300_K_cm²": {"HSE06": 5.5e-15, "DD-r²SCAN": 9.5e-16, "HISS": 3.7e-15, "r²SCAN": 6e-15}, "its_range_among_the_hybrids_in_decades": 0.8, "in_HSE06": {"coupling_eV_per_u½Å": 0.029, "coupling_taken_at": "Ta_Hf(-1)", "Sommerfeld_factor_at_300_K": 1.0, "coefficient_at_300_K_cm³_per_s": 4.6e-08, "cross_section_cm²": {"150 K": 7.9e-15, "450 K": 4.3e-15}, "its_activation_energy_near_300_K_eV": -0.01}}, "hole_capture": {"reaction": "Ta_Hf(-1) + h⁺ → Ta_Hf(0)", "centre": "attractive", "energy_released_eV": {"HSE06": 5.17, "DD-r²SCAN": 5.51, "HISS": 5.82, "r²SCAN": 4.31}, "barrier_rests_on_an_extended_curve_in": "HSE06, DD-r²SCAN, HISS and r²SCAN", "barrier_on_the_curves_eV": {"HSE06": "over 2.5", "DD-r²SCAN": "over 2.5", "HISS": "over 2.5", "r²SCAN": "over 2.5"}, "Marcus's_barrier_eV": {"HSE06": "over 2.5", "DD-r²SCAN": "over 2.5", "HISS": "over 2.5", "r²SCAN": "over 2.5"}, "emitted_light_eV": {"HSE06": 4.28, "DD-r²SCAN": 4.57, "HISS": 4.85, "r²SCAN": 3.52}, "its_width_at_0_K_eV": {"HSE06": 0.54, "DD-r²SCAN": 0.56, "HISS": 0.58, "r²SCAN": 0.51}, "absorbed_light_that_frees_the_carrier_eV": {"HSE06": 5.96, "DD-r²SCAN": 6.37, "HISS": 6.74}, "doubts_on_the_cross_section": "In HSE06 the capture releases over three times its relaxation energy, where one vibration gives far too little, and other routes usually take over. An attractive centre often captures much faster through its hydrogen-like states.", "direct_multiphonon_cross_section_at_300_K_cm²": {"HSE06": "under 1e-24", "DD-r²SCAN": "under 1e-24", "HISS": "under 1e-24", "r²SCAN": "under 1e-24"}, "in_HSE06": {"coupling_eV_per_u½Å": 0.0075, "coupling_taken_at": "Ta_Hf(0)", "Sommerfeld_factor_at_300_K": 10.0}}, "agreement_between_methods": {"the_level_lies": {"in the gap's upper half": "HSE06, DD-r²SCAN, HISS and r²SCAN"}, "the_lower_barrier_on_the_curves_is": {"the electron's": "HSE06, DD-r²SCAN, HISS and r²SCAN"}, "the_electron's_capture_is": {"inverted": "HSE06, DD-r²SCAN and HISS", "not inverted": "r²SCAN"}, "the_hole's_capture_is": {"inverted": "HSE06, DD-r²SCAN, HISS and r²SCAN"}, "range_of_λ_among_the_hybrids_as_percent_of_its_mean": 12}, "atoms_in_HSE06": {"orbital_that_takes_the_carrier": "By Löwdin's projections at x = 0.5 and one k-point, which can make like atoms differ, it has 70% on Ta1 (mostly d), and 2% on the half of the atoms that is furthest from the defect.", "bonds_and_near_distances_that_change_most_Å_from_0_to_-1": ["O1–Ta1 2.022 → 2.113", "O2–Ta1 2.086 → 2.174", "Hf2–O6 2.252 → 2.177", "Hf3–O5 2.234 → 2.161", "Hf4–O1 2.152 → 2.085", "Hf1–O2 2.142 → 2.074"], "columns": "atom | place at x = 0, in Å from the defect's middle | move to x = 1, in Å | moments at x = 0 and 1, in μB | Bader charges likewise", "nearest_atoms": ["Ta1 | 0.00 0.00 0.00 | 0.02 -0.03 0.01 | 0.72 1.36 | 2.69 2.24", "O1 | -0.92 1.65 -0.72 | 0.00 0.07 -0.01 | 0.03 0.04 | -1.37 -1.38", "O2 | 1.71 0.96 -0.69 | 0.02 0.08 -0.09 | 0.01 0.05 | -1.37 -1.38", "O3 | 0.50 1.00 1.77 | 0.02 0.01 0.02 | 0.02 0.02 | -1.36 -1.38", "O4 | -1.42 -0.94 1.25 | -0.06 -0.02 0.03 | 0.02 0.04 | -1.39 -1.39", "O5 | 1.04 -1.36 -1.27 | 0.05 -0.07 0.00 | 0.03 0.05 | -1.38 -1.41", "O6 | 1.20 -1.34 1.23 | -0.01 -0.08 0.06 | 0.01 0.04 | -1.39 -1.40", "O7 | -1.59 -0.95 -1.27 | -0.02 -0.05 -0.02 | 0.02 0.03 | -1.38 -1.39", "Hf1 | 2.25 0.00 -2.53 | -0.02 0.01 0.01 | 0.01 0.04 | 2.78 2.77", "Hf2 | -0.37 -2.33 2.51 | 0.00 0.01 -0.01 | 0.01 0.02 | 2.78 2.77", "Hf3 | 2.60 -2.34 -0.01 | -0.01 0.01 0.00 | 0.01 0.02 | 2.78 2.77", "Hf4 | -0.37 2.68 -2.53 | 0.00 -0.01 0.03 | 0.01 0.02 | 2.78 2.77"]}, "curves_in_HSE06": {"columns": "x | Q in u½Å | the cell's energy in eV above its own minimum, of Ta_Hf(0) | of Ta_Hf(-1). Brackets mark a point that the curve leaves out, as one charge's electrons are changing their state there or before it, and a dash one that wasn't obtained.", "points": ["-2.12 | -3.18 | 2.498 | –", "-1.53 | -2.29 | 1.386 | –", "-1.00 | -1.50 | 0.599 | (1.549)", "-0.48 | -0.73 | 0.141 | (1.033)", "0.00 | 0.00 | 0.000 | 0.503", "0.25 | 0.37 | 0.037 | 0.289", "0.50 | 0.75 | 0.148 | 0.131", "0.75 | 1.12 | 0.333 | 0.033", "1.00 | 1.50 | 0.589 | 0.000", "1.52 | 2.28 | 1.345 | 0.144", "2.05 | 3.08 | (2.324) | 0.603", "2.60 | 3.90 | – | 1.400", "3.18 | 4.76 | – | 2.599"]}, "host_crystal": {"primitive_cell_Å": ["0.0000 5.0301 0.0000", "0.0000 0.0000 5.0588", "5.2461 0.0000 0.0000"], "supercell_matrix": [[-2, 1, -1], [1, -2, -1], [-1, -2, 1]], "nearest_image_Å": 12.4, "means_over_directions_in_r²SCAN": {"optical_permittivity": 4.71, "static_permittivity": 21.6, "mean_longitudinal_optical_phonon_meV": 81}, "masses_of_one_band_and_valley_in_HSE06": {"electron": {"density_of_states": 1.9, "harmonic_mean": 1.8}, "hole": {"density_of_states": 3.5, "harmonic_mean": 1.9}}}, "run_times": ["HSE06 relaxation and search for lower electronic states in our DFT code, 3 runs (144 atoms): 30 to 60 s each on one H100.", "HSE06 in our DFT code: both charges' relaxations, the points of both curves, and the searches for lower electronic states (144 atoms): 393 s on one H100.", "HSE06 relaxation of the perfect supercell, and band edges in the primitive cell, in our DFT code (144 atoms): 20 s on one H200.", "HSE06 electron–phonon couplings with the band edges in our DFT code (144 atoms): 271 s on one H100.", "DD-r²SCAN in our DFT code: both charges' relaxations, the points of both curves, and the searches for lower electronic states (144 atoms): 451 s on one H100.", "DD-r²SCAN relaxation of the perfect supercell, and band edges in the primitive cell, in our DFT code (144 atoms): 23 s on one H200.", "HISS in our DFT code: both charges' relaxations, the points of both curves, and the searches for lower electronic states (144 atoms): 474 s on one H100.", "HISS relaxation of the perfect supercell, and band edges in the primitive cell, in our DFT code (144 atoms): 46 s on one H200.", "r²SCAN in our DFT code: both charges' relaxations, the points of both curves, and the searches for lower electronic states (144 atoms): 1,743 s on 32 vCPUs (Intel Xeon).", "r²SCAN relaxation of the perfect supercell, and band edges in the primitive cell, in our DFT code (144 atoms): 34 s on 32 vCPUs (AMD EPYC)."]}